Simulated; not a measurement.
{"formula": "La3Fe2Si2N3", "space_group": "I4/mmm", "property": "electric field gradients and quadrupole couplings", "method": {"name": "r²SCAN", "program": "dft", "known_error": "In our tests on 74 crystals, none a known magnet or with a U, 83 quadrupole couplings lay typically 10% from the measured ones, but small ones can be far off, and in four salts with nearly degenerate d orbitals Fe's Mössbauer splittings were mostly 1.6 to 3 times too large."}, "notes": ["The gradients are for atoms at rest. Vzz is the tensor's principal value of largest size. A coupling is the size of eQVzz/h, for the isotope's tabulated quadrupole moment Q (Stone, IAEA, INDC(NDS)-0833, 2021). A site's number counts its element's sites in the structure's order.", "The gradients are those of the magnetic state, whose order, uneven filling of the orbitals or slight distortion can give a site a gradient or an asymmetry that the structure's symmetry forbids. Where it makes a site's atoms differ, the largest is given. An NQR line leaves out the hyperfine field of that order, which would split it.", "The remaining notes are on the crystal's structure and ground state.", "r²SCAN can give a metal moments that are too large, or that the real one lacks, and can choose the wrong order."], "caution": "Some of these results are doubtful; see the notes after them.", "values": {"sites": {"La1": {"Vzz_1e21_V_per_m2": -4.03, "asymmetry": 0.0, "isotope": "139La", "quadrupole_coupling_size_MHz": 20.1, "highest_NQR_line_MHz": 4.3}, "La2": {"Vzz_1e21_V_per_m2": -1.06, "asymmetry": 0.0, "isotope": "139La", "quadrupole_coupling_size_MHz": 5.28, "highest_NQR_line_MHz": 1.13}, "Fe": {"Vzz_1e21_V_per_m2": -3.36, "asymmetry": 0.0}, "Si": {"Vzz_1e21_V_per_m2": -1.4, "asymmetry": 0.0}, "N1": {"Vzz_1e21_V_per_m2": 0.49, "asymmetry": 0.0, "Vzz_axis": "along c (towards a neighbouring La)", "isotope": "14N", "quadrupole_coupling_size_MHz": 0.24, "highest_NQR_line_MHz": 0.18}, "N2": {"Vzz_1e21_V_per_m2": -0.01}}}, "structure": {"cell": {"a": 3.786, "c": 22.622}, "sites": [["La", "2a", 0, 0, 0], ["La", "4e", 0, 0, 0.383], ["Fe", "4d", 0, 0.5, 0.25], ["Si", "4e", 0, 0, 0.1885], ["N", "2b", 0, 0, 0.5], ["N", "4e", 0, 0, 0.1104]], "relaxed_in": "r²SCAN", "starting_structure": "a calculated one from the Open Quantum Materials Database"}, "ground_state": {"method": "r²SCAN", "program": "dft", "energy_above_hull_meV_per_atom": 0, "magnetic_order": "ferromagnetic", "kind_of_order_is_decided_in_this_method": false}, "notes_on_the_results": {"notes": ["At N2, a coarser mesh of k-points changes the gradient by 97%.", "By Löwdin's projections, N1's p orbital along the axis of Vzz holds 1.37 electrons, and the two across it 1.39 each on average; N2's p orbital along the axis of Vzz holds 1.39 electrons, and the two across it 1.43 each on average. These counts move charge from anions to cations, so they compare only between sites with like neighbours, and to about 0.03 electron. In our tests an imbalance of under 0.2 electron followed the gradient poorly.", "At La1, La2, Fe and Si, a coarser mesh of k-points may change the gradient by up to a quarter, or by 0.04 × 10²¹ V/m² where it is small.", "At N2 the asymmetry comes out as 0.00, with Vzz along c (towards a neighbouring Si), and 14N's coupling and highest NQR line as 0.0038 and 0.0028 MHz. Only Vzz is given as a value, and it shows only that the gradient is near zero, since in a metal so small a one may be mostly the k-mesh's noise.", "The remaining notes are on the crystal's structure and ground state.", "The magnetic order is undecided, since the lowest states are too close to rank with confidence."]}, "run_times": {"this_property": ["r²SCAN single point with electric field gradients, 2 runs (10 atoms, spin-polarised): 35 s (1,152 k-points) and 42 s (2,700 k-points) on 16 vCPUs (AMD EPYC).", "r²SCAN single point (10 atoms, 784 k-points, spin-polarised): 25 s on 16 vCPUs (AMD EPYC).", "Together these used 27 vCPU-minutes."]}}